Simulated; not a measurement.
{"material": "amorphous SiO₂/largely crystalline HfO₂ with an oxide layer of 75% B and 25% Ce", "family": "dipole layers between amorphous silica and largely crystalline hafnia", "design": {"dopant": "B", "codopant": "Ce", "share": 25}, "added_cations_1e14_per_cm2": {"B": 5.44, "Ce": 1.81}, "method": "Learned potentials made this structure. NEP89 quenched the two films, and PET-MAD relaxed them, and then, with every mass set to 25 u, melted the middle of the stack at 5000 K, held it at 3200 K for 4.5 ps, cooled it to 1400 K in 9 ps and then to 100 K, and relaxed it. r²SCAN at 500 eV (PAW, Γ point, dipole correction) then relaxed it for up to 12 steps, towards 0.12 eV/Å. Atoms tagged 0 stayed where the potentials put them, and those tagged 2 moved as one body. The undoped stacks' and crystalline oxides' values were calculated beforehand in the DFT code, with the same PAW files. A threshold shift is the vacuum step of a blank, which is the same stack with a layer of HfO₂, less this stack's.", "check_against_measurements": "This method missed its check: for six elements, differences between mean shifts were 0.32 V off, where 0.25 was allowed and predicting no change gives 0.44. That supports a large change's direction, and not its size. The other quantities are unchecked. No measured shift was compared for B. No measured shift was compared for Ce.", "limits": "There is no silicon channel, gate metal or fixed charge, and the layer was put at the interface by hand. The potentials have no explicit long-range electrostatics. PET-MAD's energies favour large dipoles more than r²SCAN's do, so it probably exaggerates differences between layers. The slab's free faces can set its gap. The melt's height is fixed by an assumed volume for each oxide, which the added thickness mostly repeats.", "note": "This is one small glass. Its step scatters from glass to glass by 0.6 to 1.2 V, depending on the layer, so only the mean of many is a prediction. A state's shares are as the DFT code divides it among the atoms, and another division would give other shares.", "zero_of_the_shifts": "The blank only adds HfO₂ to HfO₂, which should shift nothing, yet its vacuum step lies 0.26 ± 0.05 V from that of the stack with no layer, for an unknown cause. So the zero of these shifts is unsure by about that much, and those from the blank were mostly more negative than the measured ones.", "threshold_shift_of_all_cells_V": {"mean": -0.508, "standard_error": 0.073, "cells": 122, "mean_from_the_stack_with_no_layer": -0.241}, "r2SCAN": {"vacuum_step_hafnia_less_silica_eV": -1.435, "slab_gap_eV": 1.153, "highest_filled_state_shares": {"O": 0.95, "Si": 0.0, "Hf": 0.05, "B": 0.0, "Ce": 0.0}, "lowest_empty_state_shares": {"O": 0.03, "Si": 0.0, "Hf": 0.0, "B": 0.0, "Ce": 0.96}, "threshold_shift_V": -0.492, "largest_force_left_eV_per_angstrom": 0.056, "dopants": {"B": {"effective_coordination_number": 2.98, "oxygen_bond_angstrom": 1.371, "share_of_its_oxygens_on_Si": 0.0, "share_of_its_oxygens_on_Hf": 0.73}, "Ce": {"effective_coordination_number": 5.37, "oxygen_bond_angstrom": 2.25, "share_of_its_oxygens_on_Si": 0.54, "share_of_its_oxygens_on_Hf": 0.69}}, "Si_O_Si_bridges": 45, "oxygens_on_one_Si": 7, "O_O_bonds": 0}, "structure_from_the_learned_potentials": {"cell_angstrom": [10.5, 10.5, 29.0], "elements": "O O O O Si O O Si Si Si O O Si O O O O Si Si O O O O O Si Si O Si O O O O O Si Si Si O Si Si Si Si O O O O O O Si O O O O O O O O O O Si Si Si O O Si O O Si O O O Si O O O O O Hf O O Hf O O O O Hf O O O O O O O Hf O Hf O Hf O O Hf O O Hf Hf Hf Hf O Hf Hf O O Hf O O Hf O O O O O O Hf Hf O Hf O O O O O Hf Hf Hf O O Hf O Hf O O Hf O O O O O O B Ce B B B O B O O O O O O O B O Ce O", "tags": "101101000001100010010001011001010111111110001101100101011110111010010001211112222122122111112211122211121112211212122121211121121212222212211222111111111111111111111", "positions_angstrom": [[2.37, 6.921, 10.626], [8.428, 9.501, 7.497], [1.16, 2.289, 9.766], [0.846, 6.019, 13.343], [6.46, 1.243, 6.021], [7.6, 6.456, 10.833], [7.334, 5.438, 5.738], [0.918, 10.482, 6.535], [5.293, 10.36, 8.266], [8.407, 6.592, 6.196], [3.147, 2.494, 6.104], [9.092, 5.11, 12.55], [7.85, 8.012, 11.162], [2.041, 4.934, 6.074], [6.105, 4.55, 7.988], [6.341, 0.931, 7.613], [5.192, 0.095, 9.837], [0.314, 2.493, 8.348], [7.405, 8.448, 8.193], [10.492, 0.0, 10.061], [0.814, 1.424, 7.258], [8.409, 8.034, 5.366], [5.873, 8.886, 7.804], [4.807, 4.972, 10.402], [0.693, 5.272, 6.942], [5.38, 9.341, 12.459], [5.916, 2.971, 14.662], [3.574, 0.929, 6.149], [9.287, 2.164, 8.741], [5.109, 2.584, 9.476], [3.861, 0.274, 7.625], [2.356, 0.281, 14.562], [2.281, 0.068, 5.637], [0.838, 9.343, 9.344], [2.727, 8.392, 11.246], [0.205, 4.975, 12.214], [0.948, 7.906, 19.231], [1.024, 6.55, 9.753], [8.488, 2.397, 10.174], [7.825, 5.019, 11.499], [1.405, 10.147, 13.412], [7.872, 6.982, 7.688], [10.147, 10.115, 5.587], [5.003, 0.852, 5.351], [5.174, 9.44, 14.072], [0.157, 7.92, 9.721], [0.218, 3.897, 7.607], [5.54, 1.507, 10.693], [1.211, 0.802, 12.259], [9.927, 5.966, 6.171], [1.153, 6.205, 8.17], [6.52, 4.667, 12.37], [7.592, 0.254, 5.361], [2.322, 9.406, 10.041], [3.555, 4.084, 8.115], [7.185, 1.562, 10.581], [4.266, 8.474, 11.67], [8.119, 3.976, 10.313], [0.449, 1.32, 10.918], [6.264, 4.364, 6.356], [5.012, 4.299, 11.89], [6.776, 8.617, 12.196], [0.327, 5.382, 10.635], [4.898, 4.13, 9.028], [9.581, 2.064, 11.342], [6.743, 2.852, 5.906], [3.355, 4.049, 6.489], [1.025, 3.676, 12.642], [0.94, 9.397, 7.739], [4.732, 4.597, 5.801], [8.635, 9.6, 5.888], [7.673, 8.734, 9.753], [4.609, 9.613, 21.834], [8.066, 9.767, 17.447], [1.881, 8.797, 12.603], [6.238, 0.658, 19.187], [1.526, 1.539, 16.16], [7.378, 0.867, 23.593], [2.08, 9.612, 21.627], [0.838, 2.614, 23.216], [7.377, 7.869, 23.605], [9.845, 1.266, 15.988], [7.377, 4.362, 23.599], [4.934, 4.368, 23.642], [4.536, 1.009, 18.236], [4.934, 7.862, 23.644], [4.613, 2.616, 21.828], [6.243, 8.042, 19.39], [5.733, 5.558, 18.633], [5.648, 3.101, 18.561], [3.068, 4.371, 20.032], [3.395, 1.08, 19.989], [6.082, 2.614, 23.222], [9.856, 9.613, 21.836], [2.354, 4.485, 14.014], [3.642, 9.608, 18.309], [7.52, 2.466, 19.415], [4.935, 0.866, 23.644], [7.328, 6.122, 21.644], [6.081, 9.613, 23.225], [8.596, 2.376, 17.754], [3.397, 7.63, 20.025], [9.741, 9.701, 16.342], [0.832, 6.114, 23.218], [1.954, 2.584, 19.552], [1.78, 9.726, 19.296], [8.208, 4.354, 19.929], [3.494, 7.864, 22.113], [6.077, 6.115, 23.225], [2.742, 1.972, 17.697], [8.582, 6.446, 17.805], [8.741, 7.866, 22.127], [7.002, 0.914, 14.733], [7.327, 9.615, 21.64], [7.526, 6.259, 19.465], [4.611, 6.116, 21.825], [10.19, 4.368, 23.646], [8.584, 0.837, 20.049], [2.131, 7.867, 23.591], [0.021, 5.492, 16.83], [9.857, 6.117, 21.832], [1.992, 6.199, 19.549], [7.62, 9.615, 19.479], [1.013, 10.191, 17.226], [3.497, 4.365, 22.11], [0.899, 4.366, 18.734], [3.145, 6.35, 17.81], [2.084, 2.616, 21.627], [8.64, 7.914, 20.049], [2.131, 4.361, 23.584], [4.616, 7.777, 18.318], [3.499, 0.864, 22.111], [8.745, 4.366, 22.125], [10.19, 0.865, 23.645], [9.86, 2.618, 21.832], [0.836, 9.612, 23.217], [0.827, 0.96, 19.598], [8.748, 0.865, 22.122], [2.13, 0.862, 23.581], [2.798, 5.51, 15.646], [6.459, 9.565, 15.671], [2.081, 6.12, 21.632], [10.188, 7.862, 23.649], [7.333, 2.62, 21.638], [5.319, 0.441, 12.133], [8.139, 2.885, 15.515], [8.204, 8.8, 14.946], [5.229, 4.364, 18.15], [4.597, 1.422, 14.209], [9.706, 6.561, 17.078], [8.892, 2.204, 16.447], [7.06, 2.266, 14.951], [9.237, 8.132, 11.996], [3.419, 5.398, 16.812], [4.302, 4.396, 17.128], [3.903, 4.839, 12.911], [10.078, 7.678, 16.351], [5.034, 0.567, 16.346], [0.692, 3.306, 16.591], [4.906, 2.66, 11.888], [2.759, 2.721, 14.862], [0.492, 4.356, 17.408], [0.131, 9.611, 14.305], [9.7, 7.555, 13.922], [5.538, 8.142, 16.634]]}, "structure_after_r2SCAN": {"cell_angstrom": [10.5, 10.5, 29.0], "elements": "O O O O Si O O Si Si Si O O Si O O O O Si Si O O O O O Si Si O Si O O O O O Si Si Si O Si Si Si Si O O O O O O Si O O O O O O O O O O Si Si Si O O Si O O Si O O O Si O O O O O Hf O O Hf O O O O Hf O O O O O O O Hf O Hf O Hf O O Hf O O Hf Hf Hf Hf O Hf Hf O O Hf O O Hf O O O O O O Hf Hf O Hf O O O O O Hf Hf Hf O O Hf O Hf O O Hf O O O O O O B Ce B B B O B O O O O O O O B O Ce O", "tags": "101101000001100010010001011001010111111110001101100101011110111010010001211112222122122111112211122211121112211212122121211121121212222212211222111111111111111111111", "positions_angstrom": [[2.416, 6.92, 10.624], [8.428, 9.501, 7.497], [1.187, 2.327, 9.742], [0.93, 6.098, 13.252], [6.46, 1.243, 6.021], [7.753, 6.47, 10.762], [7.334, 5.438, 5.738], [0.918, 10.482, 6.535], [5.293, 10.36, 8.266], [8.407, 6.592, 6.196], [3.147, 2.494, 6.104], [9.148, 5.134, 12.552], [7.916, 8.024, 11.128], [2.041, 4.934, 6.074], [6.105, 4.55, 7.988], [6.341, 0.931, 7.613], [5.185, 0.102, 9.828], [0.314, 2.493, 8.348], [7.405, 8.448, 8.193], [10.556, 0.006, 10.06], [0.814, 1.424, 7.258], [8.409, 8.034, 5.366], [5.873, 8.886, 7.804], [4.811, 4.989, 10.388], [0.693, 5.272, 6.942], [5.462, 9.36, 12.442], [6.303, 3.065, 14.436], [3.574, 0.929, 6.149], [9.287, 2.164, 8.741], [5.117, 2.587, 9.468], [3.861, 0.274, 7.625], [2.585, 0.369, 14.43], [2.281, 0.068, 5.637], [0.884, 9.338, 9.34], [2.771, 8.394, 11.229], [0.253, 4.988, 12.212], [1.199, 8.221, 19.021], [1.064, 6.541, 9.752], [8.522, 2.388, 10.182], [7.882, 5.058, 11.499], [1.571, 10.266, 13.328], [7.872, 6.982, 7.688], [10.147, 10.115, 5.587], [5.003, 0.852, 5.351], [5.379, 9.569, 14.048], [0.208, 7.92, 9.744], [0.218, 3.897, 7.607], [5.597, 1.514, 10.649], [1.376, 0.89, 12.168], [9.927, 5.966, 6.171], [1.153, 6.205, 8.17], [6.536, 4.837, 12.348], [7.592, 0.254, 5.361], [2.384, 9.394, 10.011], [3.555, 4.084, 8.115], [7.234, 1.52, 10.534], [4.286, 8.509, 11.73], [8.128, 3.953, 10.363], [0.504, 1.345, 10.879], [6.264, 4.364, 6.356], [5.056, 4.362, 11.883], [6.809, 8.558, 12.163], [0.379, 5.36, 10.627], [4.898, 4.13, 9.028], [9.627, 2.049, 11.342], [6.743, 2.852, 5.906], [3.355, 4.049, 6.489], [1.051, 3.706, 12.716], [0.94, 9.397, 7.739], [4.732, 4.597, 5.801], [8.635, 9.6, 5.888], [7.685, 8.767, 9.743], [4.919, 10.001, 21.605], [8.328, 10.062, 17.239], [1.889, 8.836, 12.57], [6.565, 1.054, 18.988], [1.85, 1.706, 15.973], [7.688, 1.254, 23.365], [2.39, 9.999, 21.399], [1.148, 3.001, 22.987], [7.687, 8.257, 23.376], [10.227, 1.528, 15.955], [7.687, 4.75, 23.371], [5.244, 4.755, 23.413], [4.871, 1.371, 18.035], [5.244, 8.249, 23.416], [4.923, 3.003, 21.6], [6.529, 8.429, 19.228], [6.009, 5.941, 18.464], [5.982, 3.49, 18.33], [3.324, 4.748, 19.794], [3.76, 1.519, 19.769], [6.392, 3.002, 22.994], [10.166, 10.0, 21.608], [2.394, 4.518, 14.077], [3.984, 9.974, 18.131], [7.849, 2.863, 19.189], [5.245, 1.254, 23.416], [7.638, 6.51, 21.416], [6.391, 10.001, 22.997], [8.932, 2.821, 17.522], [3.622, 8.031, 19.796], [10.05, 9.926, 16.208], [1.142, 6.502, 22.99], [2.275, 2.92, 19.311], [2.111, 9.995, 19.095], [8.536, 4.744, 19.716], [3.804, 8.251, 21.884], [6.387, 6.502, 22.997], [3.045, 2.276, 17.449], [8.829, 6.773, 17.584], [9.051, 8.253, 21.898], [7.42, 1.019, 14.543], [7.637, 10.003, 21.412], [7.81, 6.64, 19.265], [4.921, 6.503, 21.597], [10.5, 4.755, 23.418], [8.908, 1.222, 19.808], [2.441, 8.254, 23.363], [0.048, 5.633, 16.43], [10.167, 6.505, 21.604], [2.28, 6.539, 19.313], [7.917, 9.997, 19.288], [1.338, 10.376, 17.06], [3.807, 4.752, 21.882], [1.295, 4.644, 18.227], [3.443, 6.718, 17.597], [2.394, 3.004, 21.399], [8.944, 8.293, 19.814], [2.441, 4.748, 23.356], [4.922, 8.117, 18.147], [3.809, 1.252, 21.882], [9.055, 4.754, 21.896], [10.5, 1.253, 23.416], [10.17, 3.005, 21.604], [1.146, 9.999, 22.989], [1.193, 1.275, 19.355], [9.058, 1.253, 21.894], [2.44, 1.249, 23.353], [2.985, 5.783, 15.498], [6.782, 9.753, 15.542], [2.391, 6.508, 21.403], [10.498, 8.25, 23.42], [7.643, 3.007, 21.41], [5.41, 0.455, 12.075], [8.54, 3.042, 15.214], [8.476, 8.861, 14.852], [5.542, 4.749, 17.936], [4.903, 1.56, 14.069], [9.939, 6.792, 16.845], [9.243, 2.492, 16.252], [7.455, 2.38, 14.706], [9.298, 8.201, 11.961], [3.696, 5.746, 16.617], [4.628, 4.778, 16.904], [3.907, 4.834, 12.885], [10.46, 7.918, 16.234], [5.421, 0.8, 16.196], [1.167, 3.68, 15.992], [5.066, 2.709, 11.876], [3.132, 2.766, 14.681], [0.826, 4.633, 16.923], [0.26, 9.848, 14.215], [9.96, 7.693, 13.837], [5.856, 8.328, 16.472]]}, "run_times": ["melt and quench of 2 cells with the learned potential PET-MAD, 64 runs (165 atoms): 2,127 to 4,550 s each on 4 vCPUs (AMD EPYC, Intel Xeon).", "r²SCAN relaxation, 126 runs (165 atoms): 375 to 9,217 s each on 16 vCPUs (AMD EPYC, Intel Xeon).", "HSE06 single point, 3 runs (165 atoms): 893 to 955 s each on 16 vCPUs (Intel Xeon).", "r²SCAN relaxation, with no result as it passed its time limit: 21,604 s on 16 vCPUs (Intel Xeon)."]}